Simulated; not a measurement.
{"formula": "Cu2In2Te3S", "space_group": "C2", "property": "electric field gradients and quadrupole couplings", "method": {"name": "r²SCAN+rVV10", "program": "dft", "known_error": "In our tests on 74 crystals, 83 quadrupole couplings of various elements lay typically 10% from the measured ones, and within 25% four times in five, though small ones can be far off."}, "notes": ["The gradients are for atoms at rest. Vzz is the tensor's principal value of largest size. A coupling is the size of eQVzz/h, for the isotope's tabulated quadrupole moment Q (Stone, IAEA, INDC(NDS)-0833, 2021). A site's number counts its element's sites in the structure's order.", "Spin–orbit coupling is left out, which can move the gradients at and beside In and Te. In our tests it moved some heavy elements' by next to nothing, and Bi's in Bi₂Se₃ by over half.", "The remaining notes are on the crystal's structure and ground state.", "The ground state's two gaps alone don't show whether spin–orbit coupling has inverted the bands.", "r²SCAN+rVV10 puts Cu's and Ag's filled d levels too high, so such a compound's gap is typically 0.6 to 1.1 eV too narrow, and can close.", "With spin–orbit coupling a gap in r²SCAN+rVV10 is usually too narrow, unless the bands are inverted, so it needn't be nearer the real one than the gap without."], "values": {"sites": {"Cu": {"Vzz_1e21_V_per_m2": -2.24, "asymmetry": 0.43, "Vzz_axis": "towards a neighbouring S", "isotope": "63Cu", "quadrupole_coupling_size_MHz": 11.9, "highest_NQR_line_MHz": 6.14}, "In": {"Vzz_1e21_V_per_m2": -2.03, "asymmetry": 0.09, "isotope": "115In", "quadrupole_coupling_size_MHz": 37.8, "highest_NQR_line_MHz": 6.3}, "Te1": {"Vzz_1e21_V_per_m2": -26.7, "asymmetry": 0.28}, "Te2": {"Vzz_1e21_V_per_m2": -25.4, "asymmetry": 0.62}, "S": {"Vzz_1e21_V_per_m2": -5.56, "asymmetry": 0.8, "isotope": "33S", "quadrupole_coupling_size_MHz": 9.33, "highest_NQR_line_MHz": 5.14}}}, "structure": {"cell": {"a": 13.473, "b": 6.014, "c": 6.04, "beta": 116.6}, "sites": [["Cu", "4c", 0.1131, 0, 0.8351], ["In", "4c", 0.1203, 0.4564, 0.3844], ["Te", "2a", 0, 0.759, 0], ["Te", "4c", 0.2492, 0.7257, 0.7884], ["S", "2b", 0, 0.2036, 0.5]], "relaxed_in": "r²SCAN+rVV10", "starting_structure": "a calculated one from the Open Quantum Materials Database"}, "ground_state": {"method": "r²SCAN+rVV10", "program": "dft", "energy_above_hull_meV_per_atom": 20, "magnetic_order": "none"}, "notes_on_the_results": {"notes": ["By Löwdin's projections, Cu's d orbitals hold 9.83 electrons, and dxy + dx²−y² − (dxz + dyz)/2 − dz² is +0.02, with z along the axis of Vzz. These counts move charge from anions to cations, so they compare only between sites with like neighbours, and to about 0.03 electron. A positive imbalance makes Vzz more positive, but uneven p orbitals, which aren't counted, often outweigh it."]}, "run_times": {"this_property": ["r²SCAN+rVV10 single point with electric field gradients (8 atoms, 200 k-points): 31 s on 4 vCPUs (AMD EPYC).", "r²SCAN+rVV10 single point (8 atoms, 200 k-points): 42 s on 4 vCPUs (AMD EPYC).", "Together these used 4.9 vCPU-minutes."]}}